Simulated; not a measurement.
{"title": "First ligand exchange, on α-cristobalite SiO₂(101) with 4.9 single silanols per nm²: SiMe₂(OMe)₂ binds at O–H and loses OMe as MeOH", "sort": "first ligand exchange", "process": "Steps of this sort occur in a precursor's half-cycle of atomic layer deposition. These molecules and this surface are one of many combinations that were calculated for comparison, and need not be a working process.", "equation": "O–H* + SiMe₂(OMe)₂ → O–SiMe₂(OMe)* + MeOH", "notation": "A star marks what is bound to the surface. Me is methyl and OMe is methoxo.", "surface": "α-cristobalite SiO₂(101) with 4.9 single silanols per nm²", "molecules": ["SiMe₂(OMe)₂, dimethoxydimethylsilane", "MeOH, methanol"], "series": [{"series": "on several surfaces: SiMe₂(OMe)₂ binds at X–H and loses OMe as MeOH", "what_changes": "the surface", "here": "α-cristobalite SiO₂(101) with 4.9 single silanols per nm²"}, {"series": "on α-cristobalite SiO₂(101) with 4.9 single silanols per nm²: SiMe₂L₂ binds at O–H and loses L as HL", "what_changes": "the ligand L", "here": "OMe"}, {"series": "on α-cristobalite SiO₂(101) with 4.9 single silanols per nm²: a precursor of Si binds at O–H and loses OMe as MeOH", "what_changes": "the rest of the precursor", "here": "SiMe₂(OMe)₂"}, {"series": "on α-cristobalite SiO₂(101) with 4.9 single silanols per nm²: SiMe₂(OMe)₂ binds at O–H and loses L as HL", "what_changes": "which ligand L reacts", "here": "OMe"}], "method": {"slab": "The slab was cut from the bulk crystal, with two sheets of tetrahedra. Its lowest layers are held at the bulk's places, and their cut bonds are capped with H. Its top was annealed with the learned potential PET-MAD-S 1.6, and r²SCAN+rVV10 then chose among several forms. The cell has r²SCAN+rVV10's own lattice constants. For this record DFT relaxed all but the 40 held atoms of the slab's 112 (Si₃₂H₁₆O₆₄), in a periodic cell of 12.86 by 12.86 Å at 99° (1.63 nm²) that is 27.5 Å high. Any DFT that went into making the slab beforehand, as for its lattice constants, was done in our DFT code, another plane-wave PAW code.", "dft": "Plane-wave PAW DFT in VASP 6.6.1, with a cutoff of 500 eV, the Γ point alone, Gaussian smearing of 0.01 eV and a dipole correction. Each gas is one molecule in a box, at the same cutoff. The PAW datasets are VASP's C_GW_new, H_GW, O_GW_new and Si, whose projectors are applied in real space on slabs. Structures were converged on r²SCAN+rVV10's own forces, to 0.03 eV/Å unless a doubt says otherwise, by our optimiser, in which a learned potential only chooses the next point. Each energy is then a single point from a fresh start, with its total moment held at a whole number. Where a closed shell on a slab had orbitals that polarise easily, or a narrow gap, a start with opposed moments was tried too, and a triplet if that won, if the gap was narrow or, in r²SCAN+rVV10, if one atom had filled and empty levels close together. A molecule with a small gap was tried at other total moments. Other methods began from r²SCAN+rVV10's moments, and on a slab kept an open shell's total. The lowest state is given, and that search can miss a lower one. The values in HSE06-D3(BJ), rev-vdW-DF2 and RPBE are such single points on r²SCAN+rVV10's structures, and not those methods' own minima or saddles. RPBE has no dispersion term, so can put a state that dispersion binds, as it does a large adsorbed molecule, far too high. Short launches in RPBE start each run, seed its spins, and print the charges of r²SCAN+rVV10's orbitals, which they then hold still. Their energies and forces, of which VASP can warn, aren't used.", "search": "Paths were searched with the potential PET-MAD (PET-MAD-S 1.6, learned from r²SCAN without spin), with D3(BJ) added. From 8 choices of reacting atoms it relaxed 224 poses with the bonds half made, tried to climb from 32 of them to saddles, and drove the bonds from 20 other starts, and found 48 paths, repeats included. The choices were of these sorts: at an OH bonded to one Si, with that group's own hydrogen; at an OH bonded to one Si, whose proton is passed on by an OH bonded to one Si. A second learned potential made 192 further searches for saddles and relaxed 200 poses of the adsorbed gas. The path that is given began as the second potential's proposal. 9 of the lowest paths were then tried in DFT. The record gives one that runs downhill from the gas if there is one, and otherwise the lowest, preferring those without side reactions. Each saddle has a negative curvature in DFT, and was followed down on both sides. A lower path, or another reaction altogether, may exist. Any barrier between the gas and the path's start wasn't searched for in DFT.", "clusters": "A value “on a cluster” is the slab's in HSE06-D3(BJ), plus the named method's less HSE06-D3(BJ)'s on C4H20O7Si3, which is cut from each structure around the reacting atoms, with H on its 6 cut bonds. A gas is its own cluster. Those runs are PySCF's, all-electron and scalar-relativistic (X2C), with density fitting and no counterpoise correction. The functionals are in x2c-TZVPPall with added diffuse functions, and the VV10 and rVV10 terms are evaluated on densities that were converged without them. Whatever the cluster leaves out, such as most of a molecule's binding by dispersion, stays the hybrid's. As a test of the cut, the change from r²SCAN+rVV10 to HSE06-D3(BJ) in the barrier differs by 0.06 eV between cluster and slab, or 5% of that value. In six other cases, ωB97M-V's values on a cluster lay a mean 0.07 eV (6%) from its values on the whole slab in our DFT code, mostly binding more, and 0.19 eV (25%) for one adsorption.", "zero_point_terms": "They are harmonic, from the vibrations of 12 atoms at and around the reacting bonds, with all the others held. Each is for r²SCAN+rVV10's own states, and needn't suit a method whose value is between others. None is given for a value whose free molecule isn't wholly among those atoms. DFT's are from central differences of 0.03 Å, which soften the turning of an X–H, so that a free H₂'s or HF's reads up to about 200i cm⁻¹. "}, "known_errors": ["This sort of step missed our check against measurements. Against 4 measured apparent activation energies, of silanes with silica's OH and of water with Al–CH₃, with zero-point terms added, r²SCAN+rVV10 was off by 0.27 eV on average (31% of their mean size), and too low in 2. On the same structures the error was 0.26 eV (30%) in HSE06-D3(BJ), 0.28 eV (33%) in rev-vdW-DF2, 0.48 eV (56%) in RPBE. Of 5 differences over 0.3 eV between those cases, r²SCAN+rVV10 had the right sign in 3, and was off by 0.45 eV (55%) on average. One reference was measured in supercritical CO₂, and one is our slope through two measured rates. No barrier of a metal precursor, or on a nitride, was checked. As a rough test of energies, one molecule's ligand exchanges in r²SCAN+rVV10 released this share of a whole cycle's measured heat, which includes the film's condensation: 72% for Al₂O₃. These checks, and any counts of repeated searches, are from calculations in our DFT code, another code. On our DFT code's structures for 81 cases, VASP's barriers and energies differed from that code's by a mean 0.016 eV in r²SCAN+rVV10 (1.4% of their mean size), by 0.009 eV or less in HSE06-D3(BJ) and RPBE (under 1%), and by 0.031 eV in rev-vdW-DF2 (3%). In the 38 quickest of 64 cases that were repeated whole, r²SCAN+rVV10's values differed by a median 0.013 eV (1%). But three of those searches ended with another path or site, and had values up to fourfold, or 1.5 eV, apart.", "In 97 random steps of this kind, searched with one potential, a second search with twice the tries found a path more than 0.1 eV lower, or one with no barrier, in 16, where barriers averaged 0.9 eV. Three slower ones hadn't ended, and neither search can find a mechanism that wasn't among its routes.", "In our DFT code, a finer k-mesh moved barriers and reaction energies by under 0.01 eV on average (under 1%), and by 0.17 eV at most.", "Energies are electronic ones, extrapolated to no smearing, with no zero-point, thermal or entropy terms and no spin–orbit coupling. They hold for this slab and coverage, and the slab's size wasn't varied for this case."], "doubts": ["Some of these results are doubtful; see the notes after them."], "reacting_bonds": {"site_and_mechanism": "at an OH bonded to one Si, whose proton is passed on by an OH bonded to one Si", "bonds_to_form": ["H101–O128", "Si113–O105", "H109–O97"], "bonds_to_break": ["O97–H101", "Si113–O128", "O105–H109"]}, "outcome": "One saddle was found on the path.", "values": [{"quantity": "barrier", "definition": "The energy of the saddle less that of the adsorbed complex. The path itself starts 1.07 eV above the latter, and no barrier between those two was calculated.", "eV": {"r²SCAN+rVV10": 1.2, "HSE06-D3(BJ)": 1.27, "rev-vdW-DF2": 1.11, "RPBE": 1.69, "ωB97M-V on a cluster": 1.31}, "agreement": "The slab's 3 methods with dispersion span 0.16 eV, or 13% of r²SCAN+rVV10's value.", "zero_point_term_to_add_eV": {"r²SCAN+rVV10": -0.13}}, {"quantity": "saddle's energy from the gas", "definition": "The energy of the saddle less that of the reactants apart. It's negative where the saddle lies below the gas's level.", "eV": {"r²SCAN+rVV10": 0.22, "HSE06-D3(BJ)": 0.27, "rev-vdW-DF2": 0.19, "RPBE": 1.58, "ωB97M-V on a cluster": 0.32}, "agreement": "The slab's 3 methods with dispersion agree on the sign, and span 0.08 eV, or 36% of r²SCAN+rVV10's value. RPBE, without dispersion, has the same sign as r²SCAN+rVV10."}, {"quantity": "reverse barrier", "definition": "The energy of the saddle less that of the path's end.", "eV": {"r²SCAN+rVV10": 1.38, "HSE06-D3(BJ)": 1.51, "rev-vdW-DF2": 1.27, "RPBE": 1.87, "ωB97M-V on a cluster": 1.52}, "agreement": "The slab's 3 methods with dispersion span 0.24 eV, or 17% of r²SCAN+rVV10's value.", "zero_point_term_to_add_eV": {"r²SCAN+rVV10": -0.16}}, {"quantity": "adsorption energy", "definition": "The energy of the adsorbed complex less that of the reactants apart. It's negative where the gas binds, before it reacts. Only places near the reacting sites were searched.", "eV": {"r²SCAN+rVV10": -0.97, "HSE06-D3(BJ)": -1.0, "rev-vdW-DF2": -0.92, "RPBE": -0.11, "ωB97M-V on a cluster": -0.99}, "agreement": "The slab's 3 methods with dispersion agree on the sign, and span 0.08 eV, or 8% of r²SCAN+rVV10's value. RPBE, without dispersion, has the same sign as r²SCAN+rVV10."}, {"quantity": "reaction energy", "definition": "The energy of the products apart less that of the reactants apart. It's negative where the step releases energy. The surface after was relaxed from this path's end, and may not be in its lowest form.", "eV": {"r²SCAN+rVV10": -0.5, "HSE06-D3(BJ)": -0.6, "rev-vdW-DF2": -0.44, "RPBE": -0.05, "ωB97M-V on a cluster": -0.59}, "agreement": "The slab's 3 methods with dispersion agree on the sign, and span 0.16 eV, or 32% of r²SCAN+rVV10's value. RPBE, without dispersion, has the same sign as r²SCAN+rVV10."}, {"quantity": "reaction energy to the lowest product found", "definition": "The same equation's energy, to the lowest product of a separate search over sites and conformers, which a learned potential proposed and DFT relaxed. No path to that product was calculated. This case's series take this value. Its route or site, before it relaxed: at an OH bonded to one Si, with that group's own hydrogen. In it O105 is bonded to Si81 and Si113; Si113 is bonded to O105, O123, C114 and C118.", "eV": {"r²SCAN+rVV10": -0.65, "HSE06-D3(BJ)": -0.75, "rev-vdW-DF2": -0.63, "RPBE": -0.17}, "agreement": "The slab's 3 methods with dispersion agree on the sign, and span 0.12 eV, or 18% of r²SCAN+rVV10's value. RPBE, without dispersion, has the same sign as r²SCAN+rVV10."}, {"quantity": "reaction energy before anything leaves", "definition": "The energy of the path's end less that of the reactants apart.", "eV": {"r²SCAN+rVV10": -1.16, "HSE06-D3(BJ)": -1.24, "rev-vdW-DF2": -1.07, "RPBE": -0.29, "ωB97M-V on a cluster": -1.21}, "agreement": "The slab's 3 methods with dispersion agree on the sign, and span 0.17 eV, or 15% of r²SCAN+rVV10's value. RPBE, without dispersion, has the same sign as r²SCAN+rVV10."}, {"quantity": "desorption energy of what leaves", "definition": "The energy of the products apart less that of the path's end. It includes the surface's relaxation afterwards, and no barrier to it was searched for.", "eV": {"r²SCAN+rVV10": 0.66, "HSE06-D3(BJ)": 0.64, "rev-vdW-DF2": 0.63, "RPBE": 0.24, "ωB97M-V on a cluster": 0.62}, "agreement": "The slab's 3 methods with dispersion agree on the sign, and span 0.03 eV, or 5% of r²SCAN+rVV10's value. RPBE, without dispersion, has the same sign as r²SCAN+rVV10."}], "rate_constants": {"about": "log₁₀ of rates in s⁻¹ over one saddle at one site, by harmonic transition-state theory. Each takes its method's energies, and r²SCAN+rVV10's quantum vibrations of the atoms that the zero-point terms cover, with those under 50 cm⁻¹ raised to that. The spread is that of the methods with dispersion. It isn't the whole error, since tunnelling, other paths, anharmonic motion and the other atoms' entropy are left out. None is given where a barrier is too low for the theory, or from a molecule that the method binds by under 3kT. They haven't been checked against measurements, and aren't rates of growth or etching.", "tables": [{"of": "From the adsorbed complex over the saddle. The molecule can desorb instead, so this doesn't rank gases by how readily they react.", "rates": [{"celsius": 100, "log10_per_second": {"r²SCAN+rVV10": -2.0, "HSE06-D3(BJ)": -3.0, "rev-vdW-DF2": -0.9, "RPBE": -8.7, "ωB97M-V on a cluster": -3.6}, "spread_in_decades": 2.7}, {"celsius": 200, "log10_per_second": {"r²SCAN+rVV10": 1.0, "HSE06-D3(BJ)": 0.2, "rev-vdW-DF2": 1.9, "RPBE": null, "ωB97M-V on a cluster": -0.3}, "spread_in_decades": 2.2}, {"celsius": 300, "log10_per_second": {"r²SCAN+rVV10": 2.9, "HSE06-D3(BJ)": 2.3, "rev-vdW-DF2": 3.7, "RPBE": null, "ωB97M-V on a cluster": 1.9}, "spread_in_decades": 1.8}, {"celsius": 400, "log10_per_second": {"r²SCAN+rVV10": 4.3, "HSE06-D3(BJ)": 3.7, "rev-vdW-DF2": 4.9, "RPBE": null, "ωB97M-V on a cluster": 3.4}, "spread_in_decades": 1.5}]}, {"of": "Backwards from the path's end over the saddle. The molecule can desorb instead, so this doesn't rank gases by how readily they react.", "rates": [{"celsius": 100, "log10_per_second": {"r²SCAN+rVV10": -3.9, "HSE06-D3(BJ)": -5.6, "rev-vdW-DF2": -2.3, "RPBE": -10.5, "ωB97M-V on a cluster": -5.8}, "spread_in_decades": 3.5}, {"celsius": 200, "log10_per_second": {"r²SCAN+rVV10": -0.4, "HSE06-D3(BJ)": -1.8, "rev-vdW-DF2": 0.8, "RPBE": -5.6, "ωB97M-V on a cluster": -1.9}, "spread_in_decades": 2.7}, {"celsius": 300, "log10_per_second": {"r²SCAN+rVV10": 1.9, "HSE06-D3(BJ)": 0.7, "rev-vdW-DF2": 2.9, "RPBE": -2.5, "ωB97M-V on a cluster": 0.6}, "spread_in_decades": 2.3}, {"celsius": 400, "log10_per_second": {"r²SCAN+rVV10": 3.5, "HSE06-D3(BJ)": 2.5, "rev-vdW-DF2": 4.3, "RPBE": -0.2, "ωB97M-V on a cluster": 2.4}, "spread_in_decades": 1.9}]}]}, "notes": ["HSE06-D3(BJ)'s exact exchange is on VASP's coarser grid (PRECFOCK = Fast). "], "states": {"about": "All of these are r²SCAN+rVV10's, unless a key names another method. An atom's number is its place in the cell, and a bonded neighbour is any atom within about 1.3 times the sum of the covalent radii, which at a saddle can be a mere contact. Energies count from the surface before the step, with any arriving gas far away. An imaginary wavenumber is from DFT's curvature along a direction that the optimiser's model gave, so its size is roughly a lower limit. Stiff vibrations are the harmonic ones above 1300 cm⁻¹, of the atoms around the reacting bonds alone. A slab's gap and edges are those of the whole thin slab at its k-points, surface states and underside included, so they aren't the material's own. Where a molecule has no bound empty level, its LUMO is a state of its box. The dipole is the whole cell's, and is positive where its positive end is on top. Bader's charges are from VASP's smooth valence density, in basins that critic2 found, and in tests lay up to 0.23 e from those of our DFT code (about 6% of Si's, and 10% of H's). ", "in_order": [{"state": "the surface before the step", "is": "a minimum", "lengths_Å": {"H109–O97": 2.54, "O97–H101": 0.97, "O105–H109": 0.96}, "stiff_vibrations_per_cm": [3697, 3773], "bonded_neighbours_Å": {"O97": "H101 0.97, Si73 1.63", "H101": "O97 0.97", "O105": "H109 0.96, Si81 1.63", "H109": "O105 0.96"}, "bader_charges_e": {"O97": -1.53, "H101": 0.72, "O105": -1.49, "H109": 0.69}, "gap_eV": {"r²SCAN+rVV10": 6.71, "HSE06-D3(BJ)": 7.75}, "band_edges_from_the_vacuum_eV": {"r²SCAN+rVV10": {"highest_filled": -8.31, "lowest_empty": -1.6}, "HSE06-D3(BJ)": {"highest_filled": -9.2, "lowest_empty": -1.44}}, "dipole_e_Å": -0.1}, {"state": "the arriving gas", "is": "a molecule of SiC₄H₁₂O₂", "lengths_Å": {"Si113–O128": 1.65}, "bonded_neighbours_Å": {"Si113": "O123 1.65, O128 1.65, C118 1.85, C114 1.85", "O128": "C127 1.42, Si113 1.65"}, "bader_charges_e": {"Si113": 3.0, "O128": -1.39}, "homo_lumo_gap_eV": {"r²SCAN+rVV10": 6.46, "HSE06-D3(BJ)": 6.97}}, {"state": "the adsorbed complex", "is": "a minimum off the path, the lowest that was found with the gas whole, which may lie at another site", "energy_eV": -0.97, "lengths_Å": {"Si113–O128": 1.68, "O123–H110": 1.73, "O128–H109": 1.74}, "stiff_vibrations_per_cm": [3523, 3743], "bonded_neighbours_Å": {"H109": "O105 0.97", "H110": "O106 0.98", "Si113": "O123 1.64, O128 1.68, C118 1.84, C114 1.85", "O123": "C122 1.44, Si113 1.64", "O128": "C127 1.44, Si113 1.68"}, "bader_charges_e": {"H109": 0.72, "H110": 0.68, "Si113": 2.99, "O123": -1.38, "O128": -1.38, "sum over the atoms from the gas": 0.09}, "gap_eV": {"r²SCAN+rVV10": 6.55, "HSE06-D3(BJ)": 7.36}, "dipole_e_Å": 0.81}, {"state": "the path's start", "is": "a minimum", "energy_eV": 0.09, "lengths_Å": {"H101–O128": 1.79, "Si113–O105": 1.75, "H109–O97": 1.62, "O97–H101": 0.98, "Si113–O128": 1.72, "O105–H109": 1.0}, "other_bonds_since_the_reactants": "Si81–O123 formed"}, {"state": "the saddle", "is": "a saddle", "energy_eV": 0.22, "lengths_Å": {"H101–O128": 1.19, "Si113–O105": 1.72, "H109–O97": 1.38, "O97–H101": 1.21, "Si113–O128": 1.85, "O105–H109": 1.08}, "angles_deg": {"O97–H101–O128": 160, "Si113–O128–H101": 117, "O128–Si113–O105": 84, "H109–O105–Si113": 119, "H101–O97–H109": 79, "O105–H109–O97": 161}, "imaginary_wavenumber_per_cm": 525, "stiff_vibrations_per_cm": [1455, 1800, 1996], "bonded_neighbours_Å": {"O97": "H101 1.21, Si73 1.60", "H101": "O128 1.19, O97 1.21", "O105": "H109 1.08, Si113 1.72, Si81 1.76", "H109": "O105 1.08", "Si113": "O105 1.72, O128 1.85, O123 1.89, C118 1.86, C114 1.86", "O128": "H101 1.19, C127 1.42, Si113 1.85"}, "bader_charges_e": {"O97": -1.5, "H101": 0.68, "O105": -1.56, "H109": 0.69, "Si113": 3.0, "O128": -1.34}, "gap_eV": {"r²SCAN+rVV10": 5.81, "HSE06-D3(BJ)": 6.6}, "dipole_e_Å": 0.78, "other_bonds_since_the_reactants": "Si81–O123 formed"}, {"state": "the path's end", "is": "a minimum", "energy_eV": -1.16, "lengths_Å": {"H101–O128": 0.98, "Si113–O105": 1.64, "H109–O97": 0.99, "O97–H101": 3.01, "Si113–O128": 3.77, "O105–H109": 3.32}, "stiff_vibrations_per_cm": [1439, 3207, 3502], "bonded_neighbours_Å": {"O97": "H109 0.99, Si73 1.60", "H101": "O128 0.98", "O105": "Si81 1.60, Si113 1.64", "H109": "O97 0.99", "Si113": "O105 1.64, O123 1.66, C114 1.85, C118 1.85", "O128": "H101 0.98, C127 1.43"}, "bader_charges_e": {"O97": -1.54, "H101": 0.69, "O105": -1.63, "H109": 0.72, "Si113": 3.0, "O128": -1.24}, "gap_eV": {"r²SCAN+rVV10": 5.99, "HSE06-D3(BJ)": 6.95}, "dipole_e_Å": 0.48}, {"state": "the surface after the step", "is": "a minimum", "lengths_Å": {"Si113–O105": 1.65, "H109–O97": 0.97, "O105–H109": 3.7}, "stiff_vibrations_per_cm": [3761], "bonded_neighbours_Å": {"O97": "H109 0.97, Si73 1.62", "O105": "Si81 1.61, Si113 1.65", "H109": "O97 0.97", "Si113": "O105 1.65, O123 1.66, C114 1.85, C118 1.85"}, "bader_charges_e": {"O97": -1.48, "O105": -1.63, "H109": 0.68, "Si113": 3.0}, "gap_eV": {"r²SCAN+rVV10": 6.11, "HSE06-D3(BJ)": 6.98}, "band_edges_from_the_vacuum_eV": {"r²SCAN+rVV10": {"highest_filled": -7.23, "lowest_empty": -1.12}, "HSE06-D3(BJ)": {"highest_filled": -8.0, "lowest_empty": -1.02}}, "dipole_e_Å": 0.33}, {"state": "the leaving gas", "is": "a molecule of CH₄O", "lengths_Å": {"H101–O128": 0.96}, "stiff_vibrations_per_cm": [1354, 3793], "bonded_neighbours_Å": {"H101": "O128 0.96", "O128": "H101 0.96, C127 1.42"}, "bader_charges_e": {"H101": 0.61, "O128": -1.17}, "homo_lumo_gap_eV": {"r²SCAN+rVV10": 6.38, "HSE06-D3(BJ)": 7.04}}]}, "structures": {"about": "Positions in Å of the reacting groups and the atoms that hold them, with the vacuum along +z. The slab is periodic in its plane, so two bonded atoms may be printed a cell apart. The minima and saddles are r²SCAN+rVV10's.", "the path's start": "Si73 4.89 7.44 12.32; Si81 5.06 12.20 13.00; O97 4.79 8.21 13.75; H101 5.38 8.28 14.54; O105 4.90 10.78 14.06; H109 4.81 9.83 13.76; Si113 5.43 11.12 15.68; C114 7.16 11.76 15.89; H115 7.19 12.80 16.25; H116 7.76 11.14 16.57; H117 7.66 11.75 14.91; C118 4.13 11.48 16.96; H119 4.16 10.78 17.79; H120 3.15 11.37 16.48; H121 4.18 12.50 17.35; C122 5.12 14.18 15.03; O123 4.91 12.82 14.68; H124 6.16 14.47 14.91; H125 4.81 14.32 16.07; H126 4.50 14.81 14.39; C127 6.32 8.89 17.02; O128 5.67 9.42 15.88; H129 5.89 7.92 17.25; H130 6.20 9.54 17.90; H131 7.39 8.77 16.82", "the saddle": "Si73 4.90 7.51 12.35; Si81 5.05 12.17 12.95; O97 4.93 8.32 13.73; H101 5.19 8.63 14.87; O105 4.87 10.74 13.96; H109 4.86 9.70 13.66; Si113 5.19 11.13 15.61; C114 6.93 11.57 16.08; H115 6.99 12.58 16.50; H116 7.40 10.88 16.78; H117 7.54 11.58 15.17; C118 3.79 11.36 16.81; H119 3.86 10.70 17.68; H120 2.86 11.11 16.28; H121 3.70 12.39 17.15; C122 5.07 14.10 15.11; O123 4.87 12.75 14.70; H124 6.13 14.37 15.05; H125 4.72 14.21 16.14; H126 4.49 14.76 14.47; C127 5.97 8.66 16.92; O128 5.31 9.31 15.84; H129 5.50 7.68 17.08; H130 5.85 9.25 17.83; H131 7.03 8.53 16.70", "the path's end": "Si73 4.87 7.42 12.43; Si81 5.10 12.32 12.80; O97 4.70 7.96 13.92; H101 7.26 8.91 15.20; O105 4.84 11.71 14.26; H109 5.37 8.44 14.47; Si113 4.39 12.26 15.74; C114 5.93 12.54 16.72; H115 5.74 12.98 17.70; H116 6.44 11.58 16.85; H117 6.63 13.20 16.18; C118 3.23 11.04 16.51; H119 3.37 10.04 16.07; H120 2.19 11.35 16.40; H121 3.42 10.94 17.59; C122 4.21 14.93 15.39; O123 3.53 13.68 15.57; H124 4.73 14.96 14.43; H125 4.92 15.11 16.20; H126 3.46 15.72 15.39; C127 6.31 8.23 16.78; O128 6.39 9.07 15.63; H129 6.36 7.17 16.50; H130 5.35 8.42 17.25; H131 7.11 8.45 17.49"}, "notes_on_the_results": {"doubts": ["The path's start lies 1.07 eV above the adsorbed complex. No path up to it was converged, so a higher saddle may lie there. Or a much easier way may start from that complex."]}, "run_times": ["search for the step's paths with the learned potential PET-MAD and D3(BJ) (131 atoms): 4,749 s on 16 vCPUs (AMD EPYC).", "first guesses at the step's saddles with the learned potential PET-MAD and D3(BJ) (131 atoms): 545 s on 16 vCPUs (AMD EPYC).", "searches for saddles and their ends with a learned potential, and not DFT, 3 runs (131 atoms): 24 to 263 s each on one shared H100.", "relaxations with a learned potential, and not DFT, 2 runs (125 to 131 atoms): 42 to 53 s each on one shared H100.", "checks of the proposed structures with the learned potential PET-MAD and D3(BJ), 2 runs (131 atoms): 113 to 3,018 s each on 8 vCPUs (AMD EPYC, Intel Xeon).", "search for the lowest product with the learned potential PET-MAD and D3(BJ) (131 atoms): 834 s on 16 vCPUs (AMD EPYC).", "single points of a molecule or a capped cluster in HSE06-D3(BJ), ωB97M-V, r²SCAN+rVV10, in a triple-zeta basis, in PySCF, 3 runs (6 to 19 atoms): 28 to 97 s each on 8 vCPUs (AMD EPYC, Intel Xeon).", "single points of a molecule or a capped cluster in HSE06-D3(BJ), ωB97M-V, r²SCAN+rVV10, in a triple-zeta basis, in PySCF, 4 runs (28 to 34 atoms): 166 to 326 s each on 16 vCPUs (AMD EPYC, Intel Xeon)."]}